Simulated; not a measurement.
{"formula": "Ti2Pt2SnSi", "space_group": "Pm", "property": "point defect", "of": {"defect": "Ga on Si's site", "site": ["Si", "1a", 0.2455, 0, 0.243]}, "method": {"name": "r²SCAN supercell at one k-point, searched from several starting structures in PBEsol, corrected for its size, and set against HSE06's band edges", "program": "VASP 6.6.1, with our DFT code for the band edges and the permittivity, and pydefect 0.10.1 for the correction", "known_error": "Twenty-four acceptors' levels were 0.26 eV from measured ones on average, and mostly too deep; formation energies were 0.5 eV off for Schottky and Frenkel pairs, nearly all in halides, and a like calculation of neutral oxygen vacancies was 0.8 eV off."}, "notes": ["This method can miss carriers that trap themselves on low-spin Co in its oxides, so it may miss one on Pt here, and a shallow level may in truth be deep.", "Only the nearest neighbours are listed, so longer bonds may be left out.", "The remaining notes are on the crystal's structure and ground state.", "In an intermetallic compound, boride, carbide or silicide of a transition metal, the gap in r²SCAN can be too wide as well as too narrow.", "With spin–orbit coupling a gap in r²SCAN is usually too narrow, so it needn't be nearer the real one than the gap without."], "caution": "The crystal's structure or ground state is in some doubt; see the notes after the results.", "values": {"host_band_gap_eV": 1.43, "stable_charges": [0, -1], "transition_levels": [{"charges": "0/-1", "above_valence_band_eV": 0.03, "below_conduction_band_eV": 1.41, "kind": "shallow acceptor"}], "formation_energy_with_fermi_level_at_valence_band_top_eV": {"0": 0.38, "-1": 0.41}, "formation_energy_with_fermi_level_in_mid_gap_eV": -0.31, "growth_for_these_energies": {"favours_the_defect": "most", "chemical_potentials_from_elements_at_0_K_eV": {"Ga": -0.32, "Si": -0.8}, "in_equilibrium_with": ["the phases into which the crystal would decompose, in its place", "solid TiPtSi from the Materials Project", "solid TiPtGa (structure by analogy)"]}}, "structure": {"cell": {"a": 10.441, "b": 4.257, "c": 10.469, "beta": 109.44}, "sites": [["Ti", "1a", 0, 0, 0], ["Ti", "1a", 0.2426, 0, 0.7536], ["Ti", "1a", 0.4903, 0, 0.4848], ["Ti", "1a", 0.751, 0, 0.2467], ["Ti", "1b", 0.1201, 0.5, 0.3632], ["Ti", "1b", 0.3687, 0.5, 0.1199], ["Ti", "1b", 0.627, 0.5, 0.8765], ["Ti", "1b", 0.8658, 0.5, 0.6202], ["Pt", "1a", 0.239, 0, 0.9987], ["Pt", "1a", 0.4962, 0, 0.7466], ["Pt", "1a", 0.7326, 0, 0.4838], ["Pt", "1a", 0.9999, 0, 0.2391], ["Pt", "1b", 0.1178, 0.5, 0.6361], ["Pt", "1b", 0.3673, 0.5, 0.357], ["Pt", "1b", 0.635, 0.5, 0.1321], ["Pt", "1b", 0.882, 0.5, 0.8826], ["Sn", "1a", 0.4977, 0, -0.0001], ["Sn", "1a", 0.7478, 0, 0.7452], ["Sn", "1a", 0.9951, 0, 0.4955], ["Sn", "1b", 0.3669, 0.5, 0.6165], ["Si", "1a", 0.2455, 0, 0.243], ["Si", "1b", 0.1203, 0.5, 0.8757], ["Si", "1b", 0.619, 0.5, 0.3671], ["Si", "1b", 0.875, 0.5, 0.1223]], "relaxed_in": "r²SCAN", "starting_structure": "a calculated one from the Open Quantum Materials Database"}, "ground_state": {"method": "r²SCAN", "program": "our DFT code", "energy_above_hull_meV_per_atom": 27, "magnetic_order": "none"}, "notes_on_the_results": {"notes": ["Charges from +1 to −1 were calculated, in a supercell of 72 atoms whose images lie 10.4 Å apart. There, at one mean-value k-point, away from Γ, VASP relaxed ten defect structures with PBEsol, and then, with r²SCAN, the best at each charge that the defect held. A relaxation stops, often at its first step in the second functional, once it is predicted to gain under 4 meV more in the first or 8 meV in the second, and that gain is counted. One that runs out of steps may have up to 50 meV left. The size correction (after Kumagai and Oba) uses a static permittivity of 23. Of three sites it is on the one that is lowest at a charge of −1, by 0.04 and 0.08 eV in PBEsol. Its other charges were started only there, and on another site its levels may differ. Of the four sites that Si has, only three were calculated.", "Aligned by the mean electrostatic potential, HSE06's valence-band top lies 0.21 eV below r²SCAN's, and its conduction-band bottom 0.22 eV above r²SCAN's, whose gap is 1.00 eV with the supercell's settings. These values leave out spin–orbit coupling, which narrows the ground state's gap by 0.12 eV. Unless it is said below, a deep level stays put while those edges move, so its depth changes by that edge's shift.", "The level (0/−1) is shallow: no deeper state of its hole was found by a search that began in PBEsol, and a hydrogen-like model with a calculated band mass of 0.98 free-electron masses binds it by roughly 0.025 eV.", "At a charge of −1, it has 4 Pt at 2.62 Å and 6 Ti at 2.92 to 2.98 Å, where Si had 4 Pt at 2.54 to 2.56 Å and 6 Ti at 2.94 to 2.99 Å.", "These energies put the crystal 27 meV per atom above its competing phases of other formulas, which is within the functional's error, so it is taken as level with them, which narrows the chemical potentials' range or fixes them.", "With the Fermi level less than 1.03 eV below the conduction-band bottom its energy is below zero, so it would form until it had pushed the Fermi level back.", "The remaining notes are on the crystal's structure and ground state.", "The ground state's band edges weren't searched for again with spin–orbit coupling, so its gap with that may be too wide."]}, "run_times": {"this_property": ["Our DFT code, r²SCAN single point (24 atoms, 24 k-points): 27 s on 4 vCPUs (AMD EPYC).", "Our DFT code, HSE06 single point with band energies (24 atoms, 48 k-points, bands at 1 k-point): 5.6 min on 32 vCPUs (Intel Xeon).", "Our DFT code, r²SCAN single point with band energies (24 atoms, 48 k-points, bands at 4 k-points): 14 s on 16 vCPUs (AMD EPYC).", "Our DFT code, r²SCAN DFPT Γ-point phonons, permittivity and Born charges with their ground state (24 atoms, 60 k-points, further k-points of its own for the field's response): 6.5 min on 16 vCPUs (AMD EPYC).", "pydefect, finite-size charge corrections, 9 runs: 2 s each on 4 vCPUs (AMD EPYC), summing to 18 s.", "Its runs, timed or not, include those on the perfect crystal, and any on an element, but not those behind its hull of competing phases."]}}